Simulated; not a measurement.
{"formula": "CaTe2O5", "space_group": "P2_1/c", "property": "point defect", "of": {"defect": "C on O's site", "site": ["O", "4e", 0.4779, 0.6066, 0.0909]}, "method": {"name": "r²SCAN supercell at one k-point, searched from several starting structures in PBEsol, relaxed in VASP, given its energies by single points in our DFT code, corrected for its size, and set against HSE06's band edges", "program": "VASP 6.6.1 for the supercells' structures, with our DFT code for their energies, our DFT code for the band edges and the permittivity, and pydefect 0.10.1 for the correction", "known_error": "Twenty-four acceptors' levels were 0.26 eV from measured ones on average, and mostly too deep; formation energies were 0.5 eV off for Schottky and Frenkel pairs, nearly all in halides, and a like calculation of neutral oxygen vacancies was 0.8 eV off. All those tests but the oxygen vacancies' had VASP's energies for the supercells, and not our DFT code's. The cells weren't relaxed again in our DFT code, which would usually change the energies only slightly. A capture's relaxation and emission peak are more sensitive to that."}, "notes": ["The remaining notes are on the crystal's structure and ground state.", "The gap in r²SCAN is typically 20 to 30% too narrow, by our tests."], "structure": {"cell": {"a": 9.469, "b": 5.735, "c": 11.093, "beta": 114.76}, "sites": [["Ca", "4e", 0.0221, 0.2012, 0.1396], ["Te", "4e", 0.2612, 0.6809, 0.2215], ["Te", "4e", 0.3492, 0.143, 0.4901], ["O", "4e", 0.1171, 0.6428, 0.5866], ["O", "4e", 0.1391, 0.511, 0.2855], ["O", "4e", 0.2043, 0.522, 0.8453], ["O", "4e", 0.2253, 0.0883, 0.5977], ["O", "4e", 0.4779, 0.6066, 0.0909]], "relaxed_in": "r²SCAN", "starting_structure": "a measured one from the Crystallography Open Database"}, "values": {"host_band_gap_eV": 4.72, "stable_charges": [4, 2, 1, 0, -1, -2], "further_charges_may_be_stable": true, "transition_levels": [{"charges": "+4/+2", "above_valence_band_eV": null, "below_conduction_band_eV": null}, {"charges": "+2/+1", "above_valence_band_eV": 2.29, "below_conduction_band_eV": 2.42}, {"charges": "+1/0", "above_valence_band_eV": 2.64, "below_conduction_band_eV": 2.08}, {"charges": "0/-1", "above_valence_band_eV": 3.25, "below_conduction_band_eV": 1.47}, {"charges": "-1/-2", "above_valence_band_eV": 3.4, "below_conduction_band_eV": 1.32}], "formation_energy_with_fermi_level_at_valence_band_top_eV": {"+4": null, "+3": -1.27, "+2": 0.18, "+1": 2.47, "0": 5.11, "-1": 8.36, "-2": 11.75}, "formation_energy_with_fermi_level_in_mid_gap_eV": 4.83, "growth_for_these_energies": {"favours_the_defect": "most", "chemical_potentials_from_elements_at_0_K_eV": {"C": -1.41, "O": -1.65}, "in_equilibrium_with": ["elemental Te", "solid CaCO₃ from the Materials Project", "solid CaCTeO₅ from the Materials Project"]}, "unpaired_electrons": {"+4": 0, "+2": 0, "+1": 1, "0": 0, "-1": 1, "-2": 0}}, "ground_state": {"method": "r²SCAN", "program": "our DFT code", "energy_above_hull_meV_per_atom": 0, "magnetic_order": "none"}, "notes_on_the_results": {"notes": ["Charges from +4 to −2 were calculated, in a supercell of 64 atoms whose images lie 11.1 Å apart. There, at one mean-value k-point, away from Γ, VASP relaxed 27 defect structures with PBEsol, and then, with r²SCAN, the best at each charge that the defect held. A relaxation stops, often at its first step in the second functional, once it is predicted to gain under 4 meV more in the first or 8 meV in the second, and that gain is counted. One that runs out of steps may have up to 50 meV left. The size correction (after Kumagai and Oba) uses a static permittivity of 8.5 to 19.4 by axis. Of three sites it is on the one that is lowest at a charge of −2, by 0.12 and 1.71 eV in PBEsol. Its other charges were started only there, and on another site its levels may differ. Of the five sites that O has, only three were calculated.", "Aligned by the mean electrostatic potential, HSE06's valence-band top lies 0.56 eV below r²SCAN's, and its conduction-band bottom 0.28 eV above r²SCAN's, whose gap is 3.87 eV with the supercell's settings. These values leave out spin–orbit coupling, which hardly changes the ground state's gap. Unless it is said below, a deep level stays put while those edges move, so its depth changes by that edge's shift.", "The formation energies and levels are from single points in our DFT code with r²SCAN, at the same k-point, on the structures that VASP relaxed: the perfect cell's and the defect's at charges of +4, +3, +2, +1, 0, −1 and −2. The elements' energies are our DFT code's too, as the chemical potentials are. The structures, the spins, the orbitals that decide which states count and the relaxation that follows a capture are VASP's. So are r²SCAN's own gap and band edges above, and the energy by which the perfect crystal traps a carrier, which therefore compares only roughly with the energies here.", "At a charge of −2, it has 1 O at 1.27 Å and 1 Te at 2.03 Å, where O had 2 Te at 1.91 to 2.18 Å (of which 1 Te is now 2.12 Å away), and lies 2.7 Å off the site, and one O atom has moved 1.5 Å away from the defect's site. At a charge of −1, with one unpaired electron and 57% of the atoms' spin on one O and one C, it has 1 O at 1.25 Å and 1 Te at 2.12 Å, where O had 2 Te at 1.91 to 2.18 Å (of which 1 Te is now 2.14 Å away), and lies 2.6 Å off the site, and one O atom has moved 1.5 Å away from the defect's site. At a charge of 0, it has 1 O at 1.23 Å and 1 Te at 2.29 Å, where O had 2 Te at 1.91 to 2.18 Å (of which 1 Te is now 2.20 Å away), and lies 2.6 Å off the site, and one O atom has moved 1.4 Å away from the defect's site. At a charge of +1, with one unpaired electron and 68% of the atoms' spin on one O and one C, it has 1 O at 1.24 Å and 1 Te at 2.16 Å, where O had 2 Te at 1.91 to 2.18 Å (of which 1 Te is now 2.15 Å away), and lies 2.4 Å off the site, and 2 O atoms have moved 1.5 to 1.6 Å off their sites. At a charge of +2, it has 1 O at 1.19 Å and 1 Te at 2.38 Å, where O had 2 Te at 1.91 to 2.18 Å (of which 1 Te is now 2.35 Å away), and lies 2.2 Å off the site, and one O atom has moved 1.2 Å away from the defect's site.", "O₂ is taken as no richer than at 1000 K and 1 bar, and all else is at 0 K. With the Fermi level near enough to the valence-band top its energy may be below zero, and if so it would form until it had pushed the Fermi level back.", "The size correction reaches 1.6 eV, so the energy at a charge of +4 is less sure. The charge −1 is stable by only 0.07 eV, which is within this method's error, so it may not be stable at all. Its structure at a charge of +4 isn't described here, and may differ by bonds that are broken or made. No charge more positive than +4 was calculated, though it may reach one, so a level may be missing, and the formation energy too high. At a charge of −2, −1, 0, +1 and +2 it has moved so far that it is really an interstitial beside a vacancy. Only the nearest neighbours are listed, so longer bonds may be left out. HSE06 often makes so wide a gap too narrow, by a few tenths of an eV or, in the widest, by over 2 eV, so levels may lie further from one edge or both than is given, and one just inside the true gap may be missed. The edges' error also passes into the formation energies of charged states, and of those with a shallow or localised carrier.", "At one or more charges, the potentials at the distant atoms, on which the correction for the supercell's size is aligned, disagree among themselves. So that correction is unusually uncertain there, and the values that it's likeliest to spoil aren't given.", "With two or more holes, this defect may have a lower structure than the search found, since the atoms around it can then bond or move in more ways than were tried. So the values that this is likeliest to change aren't given, and the others are for the structures that were found."]}, "run_times": {"this_property": ["Our DFT code, r²SCAN single point (32 atoms, 16 k-points): 23 s on 4 vCPUs (Intel Xeon 6975P-C).", "Our DFT code, HSE06 single point with band energies (32 atoms, 12 k-points, bands at 1 k-point): 3.1 min on 16 vCPUs (AMD EPYC).", "Our DFT code, r²SCAN single point with band energies (32 atoms, 45 k-points, bands at 4 k-points): 37 s on 16 vCPUs (Intel Xeon).", "Our DFT code, r²SCAN DFPT Γ-point phonons, permittivity and Born charges with their ground state (32 atoms, 16 k-points, further k-points of its own for the field's response): 2.4 min on 16 vCPUs (Intel Xeon).", "pydefect, finite-size charge corrections, 31 runs: 2 to 3 s each on 4 vCPUs (AMD EPYC), summing to 78 s.", "Our DFT code, r²SCAN single point, 8 runs (64 atoms, 1 k-point): from 21 s to 4.1 min (spin-polarised, charged cell) on 4 vCPUs (Intel Xeon), summing to 14 min.", "Its runs, timed or not, include those on the perfect crystal, and any on an element, but not those behind its hull of competing phases."]}}